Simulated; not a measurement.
{"formula": "CaPd3In2", "space_group": "P6_3/mmc", "property": "lattice thermal conductivity", "of": {"temperature_K": 300}, "method": {"name": "the phonons' Boltzmann equation with three-phonon, four-phonon and isotope scattering but none by electrons, and wave-like tunnelling between branches, on forces from r²SCAN", "program": "The DFT code, phono3py 4.13 and FourPhonon 1.3, with our own scripts for the force constants", "known_error": "In our test on six metals, against the lattice's part in published calculations that have the electrons' scattering, three came within 15% and three were about 2 to 4 times too high, and four carbides and nitrides that we checked for their high values were 4 to 9 times too high."}, "notes": ["The crystal is taken as perfectly ordered, and any mixing of its elements on one kind of site, as in a solid solution, would usually lower the conductivity, and greatly if their masses differ widely.", "The conductivity is a mean over directions, for the perfect lattice as it is at 0 K, whether or not that survives to this temperature.", "The force constants were fitted to the forces in 62 randomly displaced supercells, without the long-range forces of Born charges, which need a gap.", "In r²SCAN the crystal has no gap, or one of under 0.1 eV. Heat that electrons carry, which is most of a good metal's, is left out, and so is their scattering of phonons. In our test, InAs, InSb and black phosphorus, whose calculated gaps are under 0.1 eV, came within 13% of their measured conductivities. Cu, TiC and θ-TaN came within 15% of the lattice's part in published calculations that have that scattering, but W was 4 times as high. Al was about 2 to 3.5 times as high as published even without it.", "The strongest bonds set the cubic forces' share, which says little of a loosely held atom.", "The carriers' medians are weighted by the heat that each mode carries, and that of the free path needn't be the product of the other two. These medians follow whichever modes still carry the heat, so more scattering can raise them.", "Branches are counted from the lowest at each wavevector.", "The phonons' mesh has 845 wavevectors, and a listed mode's share of the heat is that of all its equivalent wavevectors together. The modes nearest Γ also stand for the longer waves that the mesh misses, so their shares, and those of the lowest frequencies, depend on the mesh.", "Tunnelling between branches is in the conductivity, and is left out of the shares of the heat and of the medians. Tunnelling isn't calculated again for any figure in grains, with one isotope or without four-phonon scattering.", "The grains' walls are taken to scatter every phonon.", "The heat capacity and the diffusivity too are the vibrations' alone.", "The supercells' electrons are smeared by 0.2 eV, which weakens any anomaly that comes from the Fermi surface.", "Wavevectors q are in the reciprocal axes of the conventional cell."], "caution": "The crystal's structure or ground state is in some doubt; see the notes after the results.", "structure": {"cell": {"a": 4.588, "c": 12.754}, "sites": [["Ca", "2b", 0, 0, 0.25], ["Pd", "2a", 0, 0, 0], ["Pd", "4f", "1/3", "2/3", 0.1308], ["In", "4f", "1/3", "2/3", 0.5844]], "relaxed_in": "r²SCAN", "starting_structure": "a calculated one from the Open Quantum Materials Database"}, "values": {"conductivity_W_per_m_K": 1.5, "conductivity_by_axis_W_per_m_K": {"a": 1.7, "b": 1.7, "c": 1.1}, "isotopically_pure_conductivity_W_per_m_K": 1.5, "conductivity_in_100_nm_grains_W_per_m_K": 1.2, "lattice_thermal_diffusivity_mm2_per_s": 0.72, "isochoric_heat_capacity_MJ_per_m3_K": 2.07, "heat_carriers": {"median_free_path_nm": 14, "median_speed_km_per_s": 1.8, "median_lifetime_ps": 7.3, "percent_of_heat_capacity_that_carries_half_the_heat": 1.2}, "frequency_below_which_heat_is_carried_cm-1": {"50%": 43, "90%": 102}, "percent_of_heat_by_frequency_cm-1": {"0 to 20": 13, "20 to 40": 32, "40 to 60": 28, "60 to 80": 12, "80 to 100": 4, "100 to 120": 3, "120 to 140": 3, "over 140": 4}, "percent_of_heat_by_branch": {"1": 17, "2": 18, "3": 23, "4": 8, "5": 11, "6": 3, "7 to 36": 21}, "modes_that_carry_the_most_heat": [{"branch": 3, "at": "q = (1/13, 0, 1/5)", "equivalent_wavevectors": 12, "frequency_cm-1": 33, "speed_km_per_s": 3.8, "lifetime_ps": 17, "percent_of_heat": 7.1}, {"branch": 3, "at": "q = (1/13, 0, 0)", "equivalent_wavevectors": 6, "frequency_cm-1": 28, "speed_km_per_s": 4.2, "lifetime_ps": 18, "percent_of_heat": 5.7}, {"branch": 1, "at": "q = (1/13, 0, 0)", "equivalent_wavevectors": 6, "frequency_cm-1": 13, "speed_km_per_s": 2.0, "lifetime_ps": 63, "percent_of_heat": 4.6}, {"branch": 5, "at": "q = (1/13, 1/13, 1/5)", "equivalent_wavevectors": 12, "frequency_cm-1": 49, "speed_km_per_s": 3.3, "lifetime_ps": 9.2, "percent_of_heat": 2.3}, {"branch": 1, "at": "q = (1/13, 0, 1/5)", "equivalent_wavevectors": 12, "frequency_cm-1": 16, "speed_km_per_s": 1.9, "lifetime_ps": 21, "percent_of_heat": 2.2}, {"branch": 2, "at": "q = (1/13, 0, 1/5)", "equivalent_wavevectors": 12, "frequency_cm-1": 17, "speed_km_per_s": 2.0, "lifetime_ps": 18, "percent_of_heat": 2.0}, {"branch": 3, "at": "q = (0, 0, 1/5)", "equivalent_wavevectors": 2, "frequency_cm-1": 18, "speed_km_per_s": 3.3, "lifetime_ps": 36, "percent_of_heat": 2.0}, {"branch": 5, "at": "q = (1/13, 0, 2/5)", "equivalent_wavevectors": 12, "frequency_cm-1": 43, "speed_km_per_s": 3.1, "lifetime_ps": 8.0, "percent_of_heat": 1.8}], "heat_capacity_weighted_anharmonic_linewidth_percent_of_frequency": 2.6, "cubic_forces_at_classical_thermal_displacements_percent_of_harmonic": 24, "four_phonon_percent_of_heat_carrying_phonons_scattering": 12, "tunnelling_percent_of_conductivity": 9}, "ground_state": {"method": "r²SCAN", "program": "dft", "energy_above_hull_meV_per_atom": 15, "magnetic_order": "none"}, "notes_on_the_results": {"notes": ["The conductivity would be 14% higher without four-phonon scattering, and unchanged in the relaxation-time approximation.", "Our own correction for the longest sound waves, which phono3py's mesh samples poorly, gives 10% of the conductivity.", "A separate calculation of its harmonic spectrum, by frozen waves, found no imaginary mode at its own wavevectors.", "The remaining notes are on the crystal's structure and ground state.", "The crystal lies 15 meV per atom above another structure of this formula, one from our own calculations in space group P6mm."]}, "run_times": {"this_property": ["Drawing of randomly displaced supercells: 1 s on 4 vCPUs (AMD EPYC).", "r²SCAN single point, 66 runs: from 20 s (36 atoms, 24 k-points) to 5.5 min (60 atoms, 48 k-points) on 16 vCPUs, summing to 92 min.", "phono3py and FourPhonon, phonon Boltzmann transport with three-phonon scattering and randomly sampled four-phonon processes, after a fit of force constants to given forces (12 atoms, 845 three-phonon q-points): 3.8 min on 16 vCPUs (AMD EPYC).", "Together these used 26 vCPU-hours."]}}